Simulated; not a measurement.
{"material": "amorphous Co₄₂Fe₃₉B₁₀P₉", "nominal_atomic_percent": {"B": 10.0, "Co": 42.0, "Fe": 39.0, "P": 9.0}, "how_its_cells_were_made": "The learned potential PET-OMat-S 1.0 cooled 4 melts of about 100 atoms (starting temperature 2600 to 2900 K) at 71 to 79 K/ps, with its pressure corrected to DFT's, to 45% of their starting temperature, and then to 300 K in a few ps. VASP, in r²SCAN at one k-point, with collinear spin from a ferromagnetic start, then relaxed each glass's atoms and volume at 0 K. So fast a quench leaves more disorder than a real glass has, and the composition may really crystallise or unmix.", "cell": "Number 3 of 4. One cell's values scatter about the glass's.", "atoms_in_the_cell": {"B": 10, "Co": 41, "Fe": 38, "P": 9}, "structure": {"method": "A learned potential's quench, relaxed in r²SCAN by VASP.", "cubic_cell_side_angstrom": 10.206, "positions_angstrom": {"B": [[0.16, 6.95, 6.68], [9.69, 9.68, 1.43], [7.56, 7.16, 9.13], [4.51, 1.67, 0.08], [4.54, 9.8, 0.18], [10.12, 8.98, 3.06], [9.45, 9.41, 8.4], [6.35, 4.16, 8.57], [9.81, 4.43, 3.16], [9.18, 2.54, 0.86]], "Co": [[4.78, 3.85, 0.01], [6.72, 4.06, 6.55], [7.97, 2.67, 7.96], [5.8, 8.4, 9.36], [3.23, 6.37, 3.04], [5.52, 9.08, 6.78], [8.12, 0.86, 1.36], [5.51, 2.38, 8.35], [9.87, 7.64, 1.18], [4.2, 0.35, 2.03], [4.55, 4.24, 3.02], [0.53, 1.17, 0.77], [0.18, 3.0, 4.54], [6.97, 0.31, 8.11], [0.43, 8.89, 6.82], [1.83, 7.08, 8.15], [8.22, 4.62, 4.43], [4.01, 6.37, 9.51], [5.89, 5.53, 4.95], [6.08, 1.6, 6.05], [8.15, 8.85, 2.77], [9.84, 0.9, 3.06], [9.65, 7.7, 4.86], [7.39, 7.14, 1.11], [2.31, 1.96, 5.41], [2.72, 0.73, 0.01], [0.37, 2.65, 7.19], [9.57, 7.35, 8.63], [3.04, 2.68, 8.06], [2.76, 4.72, 1.14], [4.07, 8.08, 1.29], [10.08, 3.43, 9.53], [6.27, 0.72, 10.19], [5.85, 7.17, 3.05], [3.4, 8.75, 3.57], [0.63, 3.13, 1.98], [1.33, 9.5, 4.48], [9.1, 9.86, 4.84], [3.27, 2.55, 1.68], [0.81, 5.56, 2.09], [2.17, 4.78, 9.01]], "Fe": [[2.0, 7.05, 0.59], [3.03, 8.74, 9.36], [7.11, 0.85, 3.54], [4.42, 4.75, 7.75], [9.07, 1.09, 9.38], [8.85, 4.78, 1.12], [0.3, 5.17, 7.58], [2.08, 4.21, 6.36], [2.26, 3.83, 3.63], [6.17, 6.55, 7.49], [1.82, 9.3, 1.75], [8.33, 2.11, 5.31], [6.69, 4.82, 2.18], [8.39, 6.17, 6.37], [4.34, 1.72, 3.94], [5.5, 9.49, 4.23], [6.35, 3.18, 4.17], [4.38, 3.44, 5.73], [8.36, 2.88, 2.73], [4.54, 7.44, 5.29], [0.65, 9.2, 9.78], [7.14, 7.75, 5.01], [6.15, 9.28, 1.67], [8.27, 5.14, 8.68], [8.14, 9.03, 10.09], [5.83, 2.31, 1.84], [1.61, 0.6, 7.95], [3.01, 9.35, 6.21], [0.38, 5.53, 4.86], [6.34, 5.67, 9.93], [7.32, 3.07, 0.04], [9.01, 0.6, 7.08], [8.79, 6.45, 3.05], [2.04, 7.16, 5.67], [1.99, 1.21, 3.09], [1.25, 7.43, 3.24], [7.85, 8.38, 7.38], [4.4, 0.3, 8.46]], "P": [[7.22, 10.03, 5.77], [1.94, 2.79, 10.07], [3.53, 5.39, 4.99], [0.53, 0.86, 5.77], [9.04, 3.99, 6.4], [0.23, 5.72, 9.93], [4.7, 5.92, 1.37], [3.99, 1.25, 6.53], [4.07, 7.58, 7.6]]}}, "density": {"method": "The volume that VASP's r²SCAN gave after the learned potential's quench.", "known_error": "Against 31 measured amorphous metals it was 3% high on average, and its root-mean-square error in a change was 9%.", "g_per_cm3": 7.69}}